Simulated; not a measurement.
{"formula": "K2CaZn2O4", "space_group": "C2/m", "property": "electric field gradients and quadrupole couplings", "method": {"name": "r²SCAN", "program": "dft", "known_error": "In our tests on 74 crystals, 83 quadrupole couplings of various elements lay typically 10% from the measured ones, and within 25% four times in five, though small ones can be far off."}, "notes": ["The gradients are for atoms at rest. Vzz is the tensor's principal value of largest size. A coupling is the size of eQVzz/h, for the isotope's tabulated quadrupole moment Q (Stone, IAEA, INDC(NDS)-0833, 2021). A site's number counts its element's sites in the structure's order.", "The remaining notes are on the crystal's structure and ground state.", "The gap of an oxide of Zn, Cd, In or tetravalent Sn in r²SCAN is often half the real one."], "caution": "Some of these results are doubtful; see the notes after them.", "structure": {"cell": {"a": 13.278, "b": 3.435, "c": 6.432, "beta": 109.99}, "sites": [["K", "4i", 0.1219, 0, 0.5283], ["Ca", "2a", 0, 0, 0], ["Zn", "4i", 0.3293, 0, 0.0247], ["O", "4i", 0.2061, 0, 0.1505], ["O", "4i", 0.4732, 0, 0.2208]], "relaxed_in": "r²SCAN", "starting_structure": "a calculated one from the Alexandria database"}, "values": {"sites": {"K": {"Vzz_1e21_V_per_m2": -0.72, "asymmetry": 0.16, "isotope": "39K", "quadrupole_coupling_size_MHz": 1.05, "highest_NQR_line_MHz": 0.529}, "Ca": {"Vzz_1e21_V_per_m2": 6.6, "asymmetry": 0.31, "isotope": "43Ca", "quadrupole_coupling_size_MHz": 6.51, "highest_NQR_line_MHz": 1.38}, "Zn": {"Vzz_1e21_V_per_m2": -5.93, "asymmetry": 0.97, "Vzz_axis": "towards a neighbouring O", "isotope": "67Zn", "quadrupole_coupling_size_MHz": 17.5, "highest_NQR_line_MHz": 4.65}, "O1": {"Vzz_1e21_V_per_m2": -3.5, "asymmetry": 0.78, "isotope": "17O", "quadrupole_coupling_size_MHz": 2.17, "highest_NQR_line_MHz": 0.594}, "O2": {"Vzz_1e21_V_per_m2": 7.08, "asymmetry": 0.02, "isotope": "17O", "quadrupole_coupling_size_MHz": 4.38, "highest_NQR_line_MHz": 1.31}}}, "ground_state": {"method": "r²SCAN", "program": "dft", "energy_above_hull_meV_per_atom": 49, "magnetic_order": "none"}, "notes_on_the_results": {"notes": ["Where the asymmetry is near 1, Vzz's sign and axis say little."]}, "run_times": {"this_property": ["r²SCAN single point with electric field gradients (9 atoms, 288 k-points): 16 s on 4 vCPUs (Intel Xeon)."]}}